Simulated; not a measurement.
{"formula": "Sc4As3Te", "space_group": "P6_3/mmc", "property": "surface energy and work function", "of": {"face": "(0 0 0 1)", "termination": "half a plane of Te, with Sc at 1.93 Å beneath it as cut"}, "method": {"name": "r²SCAN on a slab", "program": "dft", "known_error": "In our r²SCAN tests, work functions were 0.2 eV too low on average and up to 0.7 (37 faces of 16 crystals), and five elements' mean surface energies within 21% of measurement; compounds' are untested."}, "notes": ["The surface stress is rough: in our test on one face of a metal, it went from 0.8 to 1.9 N/m with the mesh and the thickness.", "The cut leaves half of one plane on each side, and a face that ends in a whole plane can have very different values.", "The cut breaks 22.3 Sc–Te (2.98 Å) bonds per nm², for the two new faces together.", "The slab is bare and stoichiometric. A learned potential (PET-OMat) chose its cut and starting positions, from which r²SCAN relaxed it. A reconstruction may have been missed, and no other thickness was tried.", "The values leave out spin–orbit coupling."], "caution": "The crystal's structure or ground state is in some doubt; see the notes after the results.", "structure": {"cell": {"a": 3.939, "c": 25.781}, "sites": [["Sc", "4e", 0, 0, 0.1751], ["Sc", "4f", "1/3", "2/3", 0.0585], ["As", "2a", 0, 0, 0], ["As", "4f", "1/3", "2/3", 0.6206], ["Te", "2c", "1/3", "2/3", 0.25]], "relaxed_in": "r²SCAN", "starting_structure": "a guess, made by putting other elements into another crystal's structure, and relaxing or resizing it with learned potentials", "slab": {"atoms": 32, "thickness_A": 25.8, "surface_cell": {"a": 3.94, "b": 6.82, "gamma": 90.0}}}, "values": {"surface_energy_J_per_m2": 0.99, "work_function_eV": 4.5, "tensile_surface_stress_averaged_over_directions_N_per_m": 0.3, "outer_atoms_move_out_from_slab_middle_A": {"Te": -0.02}}, "ground_state": {"method": "r²SCAN", "program": "dft", "energy_above_hull_meV_per_atom": 1, "magnetic_order": "none"}, "notes_on_the_results": {"notes": ["The remaining notes are on the crystal's structure and ground state.", "Learned potentials relaxed some other structures of this formula and put them higher, and DFT didn't calculate them, so one may still be lower."]}, "run_times": {"this_property": ["The learned potential PET-OMat, first guess at the structure, which DFT may not use (16 atoms): 10 s on 4 vCPUs (Intel Xeon).", "The learned potential PET-OMat, screening and relaxations of candidate slabs, 4 runs: from 45 s (at most 112 atoms, 1 face) to 3.2 min (at most 112 atoms, 13 faces) on 16 vCPUs (AMD EPYC), summing to 8.3 min.", "r²SCAN relaxation in a fixed cell, 3 runs (cell with vacuum): from 49 s (32 atoms, 60 k-points, 4 steps) to 4.9 min (64 atoms, 20 k-points, 6 steps) on 16 vCPUs, summing to 7.3 min.", "r²SCAN single point, 6 runs: from 30 s (32 atoms, 336 k-points) to 11 min (64 atoms, 42 k-points, cell with vacuum) on 16 vCPUs, summing to 15 min.", "Together these used 8.2 vCPU-hours.", "These runs were for 3 cuts of its faces together."]}}